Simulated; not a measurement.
{"formula": "Rb2NbO2F3", "space_group": "Pnma", "property": "spin–orbit splittings at the band edges", "method": {"name": "r²SCAN with spin–orbit coupling", "program": "dft", "known_error": "In our tests on 11 semiconductors with no atom heavier than tellurium, r²SCAN's split-off energies were typically 5% under the measured ones (in Carrier and Wei, arXiv:cond-mat/0403409), while its gaps are usually too narrow, and its spin splittings have had only one test against measurement (Sakano et al., arXiv:1205.3005)."}, "notes": ["The bands, and so the gap, were made self-consistent with spin–orbit coupling, with no atom moved.", "The crystal has an inversion, which with time reversal keeps every level twofold, so no band's spins are split.", "Coordinates of k are in the reciprocal axes of the conventional cell.", "The remaining notes are on the crystal's structure and ground state.", "In a wide-gap oxide of Ti, V, Nb, Ta, Mo or W, the gap in r²SCAN is typically 0 to 15% below the measured edge of absorption, by our tests."], "values": {"r²SCAN_gap_without_the_coupling_eV": 3.63, "r²SCAN_gap_with_the_coupling_eV": 3.63, "valence_top_at": "Γ", "conduction_bottom_at": "near k = (0.5, 0, 0.17)", "valence_spin_splitting_meV": 0, "valence_spin_splitting_coefficient_α_eV_Å": 0, "conduction_spin_splitting_meV": 0, "conduction_spin_splitting_coefficient_α_eV_Å": 0}, "structure": {"cell": {"a": 7.752, "b": 5.808, "c": 12.349}, "sites": [["Rb", "4c", 0.0092, 0.25, 0.2351], ["Rb", "4c", 0.1408, 0.25, 0.5819], ["Nb", "4c", 0.1302, 0.25, 0.9343], ["O", "4a", 0, 0, 0], ["O", "4c", 0.0292, 0.25, 0.8062], ["F", "4c", 0.2843, 0.25, 0.0821], ["F", "8d", 0.1883, 0.5171, 0.3919]], "relaxed_in": "r²SCAN", "starting_structure": "a guess, made by putting other elements into another crystal's structure, and relaxing or resizing it with learned potentials"}, "ground_state": {"method": "r²SCAN", "program": "dft", "energy_above_hull_meV_per_atom": 0, "magnetic_order": "none"}, "notes_on_the_results": {"notes": ["Without the coupling, neither edge is a threefold level that lies clear of the other bands, so no split-off energy is given."]}, "run_times": {"this_property": ["r²SCAN+SOC single point with band energies (32 atoms, 16 k-points, with a search for the band edges over many further k-points): 42 s on 16 vCPUs (Intel Xeon)."]}}